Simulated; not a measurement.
{"formula": "SrPtZn2", "space_group": "Cmcm", "property": "plasma frequency and Fermi velocity", "method": {"name": "r²SCAN", "program": "The DFT code and BoltzTraP2 26.3.1", "known_error": "In our tests on 28 metals, its plasma frequencies missed the measured ones by 13% in the median and were mostly too high, most of all in the magnets Fe and FeSn, at 1.7 and 2.6 times the measured."}, "notes": ["BoltzTraP2 interpolated the bands from 505 irreducible k-points. The sums over the Fermi surface are at 300 K, without spin–orbit coupling. The plasma frequency is Drude's, unscreened. All electrons are taken to have one mean free path λ, which isn't calculated. Correlations that make electrons heavier are left out."], "caution": "The crystal's structure or ground state is in some doubt; see the notes after the results.", "values": {"plasma_frequency_eV": 4.41, "rms_fermi_velocity_1e5_m_per_s": 6.0, "resistivity_times_mean_free_path_1e-16_ohm_m2": 17.6, "lowest_plasma_frequency_eV": 2.86, "highest_plasma_frequency_eV": 5.29, "resistivity_times_mean_free_path_along_best_axis_1e-16_ohm_m2": 14.3, "resistivity_times_mean_free_path_along_worst_axis_1e-16_ohm_m2": 32.0}, "structure": {"cell": {"a": 4.181, "b": 11.028, "c": 7.486}, "sites": [["Sr", "4c", 0, 0.0544, 0.25], ["Pt", "4c", 0, 0.7766, 0.25], ["Zn", "8f", 0, 0.3274, 0.0613]], "relaxed_in": "r²SCAN", "starting_structure": "a calculated one from the Open Quantum Materials Database"}, "ground_state": {"method": "r²SCAN", "program": "dft", "energy_above_hull_meV_per_atom": 12, "magnetic_order": "none"}, "notes_on_the_results": {"notes": ["The plasma frequency is 5.29 eV along c, 4.70 along a and 2.86 along b, with a root mean square of 4.41. On their own k-mesh, these sums have 0.45 states per eV and atom at the Fermi level.", "The resistivity times λ is 14.3 × 10⁻¹⁶ Ω m² along a, 14.5 along c and 32.0 along b, with a harmonic mean of 17.6.", "The remaining notes are on the crystal's structure and ground state.", "The crystal lies 12 meV per atom above another structure of this formula, one built by analogy with a form of CaPtZn₂, in space group Pnma."]}, "run_times": {"this_property": ["r²SCAN single point with band energies (8 atoms, 300 k-points, bands at 90 k-points): 12 s on 4 vCPUs (AMD EPYC).", "r²SCAN single point with band energies, 4 runs (8 atoms, 300 k-points): from 9 s (bands at 228 k-points) to 20 s (bands at 320 k-points) on 16 vCPUs, summing to 52 s.", "BoltzTraP2, band interpolation and Boltzmann transport, 3 runs (8 atoms, 5 bands): from 8 s (228 irreducible k-points) to 10 s (505 irreducible k-points) on 4 vCPUs, summing to 27 s.", "Together these used 16 vCPU-minutes."]}}